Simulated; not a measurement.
{"material": "amorphous SiO₂/largely crystalline HfO₂ with an oxide layer of 50% Dy and 50% Ra, at 3.6×10¹⁴ cations/cm²", "family": "thinner and thicker dipole layers between amorphous silica and largely crystalline hafnia", "design": {"dopant": "Ra", "codopant": "Dy", "share": 50, "cations": 4}, "added_cations_1e14_per_cm2": {"Dy": 1.81, "Ra": 1.81}, "method": "Learned potentials made this structure. NEP89 quenched the two films, and PET-MAD relaxed them, and then, with every mass set to 25 u, melted the middle of the stack at 5000 K, held it at 3200 K for 4.5 ps, cooled it to 1400 K in 9 ps and then to 100 K, and relaxed it. r²SCAN in our DFT code at 500 eV (PAW, Γ point, dipole correction) then relaxed it for up to 12 steps, towards 0.12 eV/Å. Atoms tagged 0 stayed where the potentials put them, and those tagged 2 moved as one body. The undoped stacks' and crystalline oxides' values were calculated beforehand in our DFT code, with the same PAW files. A threshold shift is the vacuum step of a blank, which is the same stack with a layer of HfO₂, less this stack's. The learned potential is poor for open 4f shells, so it melted Y in place of Dy, and only the DFT relaxation tells the two apart. There Dy is trivalent, with its 4f electrons held in the core, so their levels are left out of the gap. The blank's layer has as many cations as this one. What HSE06 adds to the blank is taken from a blank with eight. No cell was tested for whether bonds still join the silica to the hafnia.", "check_against_measurements": "At this dose the method failed its check. With La, Al and Y, mean shifts from the blank were 0.165 V off, where predicting no shift gives 0.166, though the three came out in the measured order. From the stack with no layer, which wasn't the check's zero, they were 0.05 V off. The measured values were interpolated or scaled from other doses, and the other elements and quantities are unchecked at this one. Measured with Dy alone, in other stacks: about −0.25 V from a 1 nm cap, of which an unknown share reached the interface (Van Elshocht et al., Journal of Vacuum Science and Technology B 27, 209, 2009). No measured shift was compared for Ra.", "limits": "There is no silicon channel, gate metal or fixed charge, and the layer was put at the interface by hand. The potentials have no explicit long-range electrostatics. PET-MAD's energies favour large dipoles more than r²SCAN's do, so it probably exaggerates differences between layers. The slab's free faces can set its gap. The melt's height is fixed by an assumed volume for each oxide, which the added thickness mostly repeats.", "note": "This is one small glass. Its step scatters from glass to glass by 0.6 to 1.2 V, depending on the layer, so only the mean of many is a prediction. A state's shares are as our DFT code divides it among the atoms, and another division would give other shares.", "caution": "Some of these results are doubtful; see the notes after them.", "zero_of_the_shifts": "The blank only adds HfO₂ to HfO₂, which should shift nothing, yet its vacuum step lies 0.21 ± 0.05 V from that of the stack with no layer, for an unknown cause. So the zero of these shifts is unsure by about that much, and those from the blank were mostly more negative than the measured ones.", "threshold_shift_of_all_cells_V": {"mean": -0.518, "standard_error": 0.079, "cells": 128, "mean_from_the_stack_with_no_layer": -0.305}, "r2SCAN": {"vacuum_step_hafnia_less_silica_eV": -0.531, "slab_gap_eV": 4.444, "highest_filled_state_shares": {"Si": 0.0, "O": 0.95, "Hf": 0.04, "Dy": 0.0, "Ra": 0.0}, "lowest_empty_state_shares": {"Si": 0.11, "O": 0.66, "Hf": 0.14, "Dy": 0.05, "Ra": 0.04}, "threshold_shift_V": -1.213, "largest_force_left_eV_per_angstrom": 0.109, "dopants": {"Dy": {"effective_coordination_number": 5.26, "oxygen_bond_angstrom": 2.254, "share_of_its_oxygens_on_Si": 0.18, "share_of_its_oxygens_on_Hf": 0.91}, "Ra": {"effective_coordination_number": 5.97, "oxygen_bond_angstrom": 2.747, "share_of_its_oxygens_on_Si": 0.5, "share_of_its_oxygens_on_Hf": 0.58}}, "Si_O_Si_bridges": 46, "oxygens_on_one_Si": 4, "O_O_bonds": 0}, "structure_from_the_learned_potentials": {"cell_angstrom": [10.5, 10.5, 28.0], "elements": "Si O O O O O O Si O Si O O Si O Si Si O O O O O O O Si O Si Si Si O Si O O Si O Si O O O Si Si O O O O O O Si Si O O O O O O Si Si O O O O O Si Si O O O O Si O Si O Si O Hf Hf O Hf Hf Hf O O Hf Hf O O Hf Hf O Hf O O O O O O O Hf O Hf Hf O O O Hf O O O O O O Hf O O Hf O O O Hf O O O Hf O O O Hf O Hf O O O O O O O Hf Hf O Hf Hf O O O O Dy Dy Ra O O O O O Ra", "tags": "000101010101000101100110101010011100000101101001111000110010110010111110122221212221221211212122211112212211221111111222222112211121212112212111111111111", "positions_angstrom": [[4.192, 7.309, 6.216], [10.113, 2.678, 6.892], [5.676, 0.878, 5.094], [4.302, 4.39, 12.176], [7.445, 2.252, 6.6], [5.975, 9.812, 12.632], [2.158, 2.069, 6.371], [4.728, 8.996, 11.688], [2.629, 6.923, 5.989], [1.472, 2.304, 12.368], [1.363, 6.406, 8.317], [2.531, 5.578, 10.616], [7.486, 5.762, 8.551], [6.693, 7.176, 8.438], [5.198, 10.013, 5.913], [8.211, 0.362, 9.739], [8.448, 8.192, 6.35], [7.602, 5.325, 10.086], [8.776, 7.302, 11.441], [10.499, 6.681, 5.949], [5.989, 3.708, 5.226], [3.853, 3.329, 9.925], [0.785, 7.609, 10.512], [3.377, 1.341, 7.166], [5.488, 1.992, 12.622], [1.363, 6.176, 6.689], [9.824, 0.054, 12.466], [5.959, 2.256, 5.976], [3.831, 8.114, 12.621], [1.162, 3.162, 7.052], [6.44, 9.789, 6.934], [8.786, 4.78, 12.32], [1.204, 6.155, 9.89], [9.268, 0.241, 10.973], [8.837, 1.728, 7.197], [5.156, 6.067, 5.857], [8.263, 9.516, 8.753], [6.666, 4.734, 7.596], [5.213, 7.354, 9.054], [10.37, 4.916, 12.064], [4.788, 8.552, 5.31], [4.604, 3.488, 14.714], [4.868, 5.87, 9.759], [4.737, 2.256, 7.076], [6.783, 0.741, 10.486], [1.644, 3.34, 8.608], [6.424, 5.077, 6.002], [5.693, 0.683, 11.684], [4.235, 0.055, 11.231], [2.897, 2.257, 13.136], [0.69, 3.671, 12.686], [8.926, 6.031, 7.867], [8.643, 1.626, 8.804], [3.774, 10.405, 6.582], [4.342, 3.075, 13.205], [7.83, 5.937, 11.594], [4.245, 7.67, 7.814], [7.83, 5.786, 5.502], [5.227, 8.41, 10.264], [1.404, 4.589, 6.366], [0.342, 6.35, 12.744], [10.316, 7.612, 11.818], [8.938, 6.659, 6.357], [8.978, 0.225, 6.585], [10.469, 9.045, 12.572], [2.813, 1.052, 8.664], [0.091, 5.084, 10.447], [2.561, 2.41, 9.538], [1.688, 2.035, 10.818], [3.956, 4.83, 10.603], [6.555, 6.249, 12.439], [8.029, 9.513, 7.142], [2.578, 9.674, 17.283], [9.563, 1.519, 22.479], [4.315, 9.352, 21.378], [0.816, 7.913, 22.902], [6.064, 1.517, 22.48], [0.89, 3.137, 17.546], [9.563, 6.768, 22.478], [4.282, 9.663, 19.225], [2.565, 8.236, 21.086], [7.813, 9.355, 21.381], [2.564, 6.765, 22.475], [4.294, 4.322, 19.13], [0.811, 5.472, 22.845], [0.814, 4.102, 21.376], [9.556, 5.732, 18.733], [7.809, 5.475, 22.852], [2.574, 0.535, 18.735], [0.862, 9.623, 19.222], [7.815, 2.667, 22.905], [9.52, 9.642, 17.521], [6.064, 2.988, 21.09], [2.529, 1.882, 17.051], [7.815, 7.916, 22.906], [4.313, 7.913, 22.904], [7.812, 4.105, 21.379], [2.55, 4.382, 17.18], [7.79, 8.313, 17.652], [6.045, 0.57, 18.804], [7.775, 9.61, 19.284], [2.564, 2.985, 21.084], [4.312, 2.664, 22.904], [4.282, 8.387, 17.541], [7.809, 0.226, 22.854], [9.552, 0.266, 20.894], [4.337, 1.709, 18.849], [6.083, 7.155, 17.164], [0.816, 2.664, 22.903], [2.56, 0.261, 20.893], [2.588, 5.756, 18.727], [7.789, 6.843, 19.049], [4.313, 6.877, 18.974], [4.29, 3.114, 17.33], [0.63, 1.0, 12.85], [2.562, 7.186, 17.143], [9.715, 1.624, 16.719], [0.814, 9.352, 21.377], [9.563, 8.24, 21.09], [6.059, 0.265, 20.894], [0.811, 0.223, 22.847], [4.314, 4.103, 21.377], [2.561, 5.511, 20.892], [7.825, 1.624, 18.832], [7.859, 9.275, 15.646], [6.064, 6.765, 22.478], [6.058, 5.514, 20.892], [6.043, 5.717, 18.739], [8.848, 0.371, 13.698], [0.83, 6.84, 18.987], [4.314, 0.222, 22.849], [9.532, 7.185, 17.248], [6.065, 8.238, 21.09], [0.865, 4.323, 19.206], [9.552, 5.515, 20.893], [9.52, 10.384, 15.587], [9.549, 0.565, 18.879], [9.564, 2.989, 21.09], [2.564, 1.516, 22.477], [0.835, 8.338, 17.559], [4.314, 5.471, 22.848], [0.513, 9.158, 15.548], [7.803, 4.366, 19.161], [9.719, 4.312, 17.204], [7.794, 3.157, 17.314], [6.072, 10.364, 15.304], [2.535, 9.785, 14.224], [5.946, 4.406, 17.142], [0.769, 1.679, 18.946], [5.957, 1.701, 16.792], [6.053, 9.662, 17.413], [4.577, 8.876, 15.484], [5.19, 6.266, 14.46]]}, "structure_after_r2SCAN": {"cell_angstrom": [10.5, 10.5, 28.0], "elements": "Si O O O O O O Si O Si O O Si O Si Si O O O O O O O Si O Si Si Si O Si O O Si O Si O O O Si Si O O O O O O Si Si O O O O O O Si Si O O O O O Si Si O O O O Si O Si O Si O Hf Hf O Hf Hf Hf O O Hf Hf O O Hf Hf O Hf O O O O O O O Hf O Hf Hf O O O Hf O O O O O O Hf O O Hf O O O Hf O O O Hf O O O Hf O Hf O O O O O O O Hf Hf O Hf Hf O O O O Dy Dy Ra O O O O O Ra", "tags": "000101010101000101100110101010011100000101101001111000110010110010111110122221212221221211212122211112212211221111111222222112211121212112212111111111111", "positions_angstrom": [[4.192, 7.309, 6.216], [10.113, 2.678, 6.892], [5.676, 0.878, 5.094], [4.318, 4.41, 12.136], [7.445, 2.252, 6.6], [5.986, 9.851, 12.478], [2.158, 2.069, 6.371], [4.691, 9.03, 11.604], [2.629, 6.923, 5.989], [1.426, 2.298, 12.35], [1.363, 6.406, 8.317], [2.535, 5.588, 10.606], [7.486, 5.762, 8.551], [6.693, 7.176, 8.438], [5.198, 10.013, 5.913], [8.216, 0.36, 9.704], [8.448, 8.192, 6.35], [7.619, 5.306, 10.068], [8.79, 7.302, 11.411], [10.499, 6.681, 5.949], [5.989, 3.708, 5.226], [3.826, 3.316, 9.927], [0.789, 7.62, 10.535], [3.377, 1.341, 7.166], [5.488, 2.037, 12.4], [1.363, 6.176, 6.689], [9.794, 0.08, 12.403], [5.959, 2.256, 5.976], [3.756, 8.207, 12.525], [1.162, 3.162, 7.052], [6.44, 9.789, 6.934], [8.739, 4.806, 12.314], [1.198, 6.171, 9.901], [9.3, 0.266, 10.903], [8.837, 1.728, 7.197], [5.156, 6.067, 5.857], [8.263, 9.516, 8.753], [6.666, 4.734, 7.596], [5.213, 7.354, 9.054], [10.325, 4.926, 12.065], [4.788, 8.552, 5.31], [4.748, 3.307, 14.597], [4.863, 5.861, 9.719], [4.737, 2.256, 7.076], [6.78, 0.752, 10.363], [1.644, 3.34, 8.608], [6.424, 5.077, 6.002], [5.677, 0.703, 11.529], [4.22, 0.086, 11.11], [2.887, 2.333, 13.048], [0.618, 3.649, 12.675], [8.926, 6.031, 7.867], [8.643, 1.626, 8.804], [3.774, 10.405, 6.582], [4.384, 3.054, 13.082], [7.804, 5.969, 11.566], [4.245, 7.67, 7.814], [7.83, 5.786, 5.502], [5.24, 8.442, 10.209], [1.404, 4.589, 6.366], [0.32, 6.342, 12.748], [10.313, 7.619, 11.844], [8.938, 6.659, 6.357], [8.978, 0.225, 6.585], [10.386, 9.065, 12.591], [2.813, 1.052, 8.664], [0.092, 5.09, 10.45], [2.536, 2.397, 9.545], [1.622, 2.013, 10.796], [3.952, 4.831, 10.572], [6.497, 6.342, 12.317], [8.029, 9.513, 7.142], [3.149, 9.438, 16.914], [10.143, 1.288, 22.021], [4.895, 9.122, 20.92], [1.396, 7.683, 22.444], [6.644, 1.287, 22.021], [1.447, 2.9, 17.107], [10.143, 6.538, 22.02], [4.888, 9.465, 18.793], [3.145, 8.005, 20.627], [8.393, 9.125, 20.923], [3.145, 6.535, 22.017], [4.864, 4.101, 18.674], [1.391, 5.242, 22.386], [1.394, 3.871, 20.918], [10.135, 5.468, 18.273], [8.389, 5.244, 22.393], [3.148, 0.334, 18.315], [1.408, 9.395, 18.775], [8.395, 2.437, 22.447], [10.083, 9.377, 17.076], [6.644, 2.757, 20.632], [3.067, 1.625, 16.586], [8.395, 7.686, 22.448], [4.894, 7.683, 22.446], [8.393, 3.874, 20.921], [3.089, 4.15, 16.756], [8.36, 8.036, 17.222], [6.632, 0.359, 18.348], [8.383, 9.38, 18.846], [3.144, 2.755, 20.626], [4.892, 2.434, 22.446], [4.896, 8.192, 17.15], [8.389, -0.005, 22.396], [10.132, 0.036, 20.436], [4.916, 1.482, 18.348], [6.629, 6.914, 16.753], [1.397, 2.433, 22.445], [3.14, 0.031, 20.435], [3.178, 5.527, 18.291], [8.369, 6.578, 18.614], [4.892, 6.655, 18.568], [4.851, 2.903, 16.814], [0.617, 0.982, 12.89], [3.179, 6.948, 16.703], [10.325, 1.32, 16.281], [1.395, 9.121, 20.919], [10.143, 8.009, 20.632], [6.639, 0.034, 20.436], [1.391, -0.008, 22.388], [4.894, 3.872, 20.919], [3.141, 5.28, 20.434], [8.406, 1.392, 18.33], [8.478, 8.849, 15.222], [6.644, 6.535, 22.02], [6.638, 5.284, 20.434], [6.613, 5.464, 18.279], [8.77, 0.366, 13.603], [1.42, 6.597, 18.546], [4.895, -0.008, 22.391], [10.128, 6.923, 16.819], [6.645, 8.008, 20.632], [1.418, 4.089, 18.765], [10.132, 5.284, 20.435], [10.075, 10.043, 15.191], [10.13, 0.326, 18.419], [10.144, 2.759, 20.632], [3.144, 1.286, 22.018], [1.427, 8.079, 17.122], [4.894, 5.241, 22.39], [1.132, 8.909, 15.148], [8.381, 4.106, 18.68], [10.291, 4.051, 16.739], [8.362, 2.908, 16.795], [6.758, 10.092, 14.853], [3.135, 10.201, 14.315], [6.514, 4.15, 16.692], [1.344, 1.456, 18.527], [6.518, 1.448, 16.273], [6.699, 9.432, 16.994], [5.116, 8.753, 15.144], [4.904, 6.238, 14.254]]}, "notes_on_the_results": {"known_limit": "Where our DFT code holds a lanthanide's 4f shell in the core, it uses pslibrary's PAW files with an added f projector. That projector was set by agreement with VASP, so a repeat in VASP isn't wholly independent. "}, "run_times": ["melt and quench of 2 cells with the learned potential PET-MAD, 64 runs (153 atoms): 2,595 to 5,361 s each on 4 vCPUs (AMD EPYC, Intel Xeon).", "r²SCAN relaxation in our DFT code, 128 runs (153 atoms): 208 to 2,687 s each on 16 vCPUs (AMD EPYC, Intel Xeon).", "HSE06 single point in our DFT code, 4 runs (153 atoms): 413 to 945 s each on 16 vCPUs (AMD EPYC, Intel Xeon)."]}